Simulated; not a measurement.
{"formula": "Fr2NaPuCl6", "space_group": "Fm-3m", "property": "relaxed structure and formation energy", "method": {"name": "r²SCAN+rVV10", "program": "dft", "known_error": "On compounds of Pa to Cm in our tests, with or without rVV10, it missed over 50 measured formation enthalpies by 0.07 to 0.08 eV per atom and 147 volumes by 2.2% on average."}, "notes": ["DFT took every step of the relaxation. No distortion of lower symmetry was looked for, except any that an order of spins or orbitals brings, so the crystal may be unstable against one.", "The hull is built from a list of measured and predicted phases of these elements, in the same method. Most of those were relaxed by a learned potential and then loosely by DFT, which in a few left the potential's cell as it was.", "The density takes Pu's mass number as 244.", "Our list of phases has no other structure of this formula, so none was compared.", "Nearly all the compounds of Fr from which the hull is built are copies of like elements' compounds, so a missing competing phase is likelier than usual.", "A partly filled 5f shell has several states in r²SCAN, and a calculation can end in one that is up to 0.1 eV per atom above the lowest, with another gap and another ranking of the magnetic orders.", "The moments on plutonium are the spins alone, without the orbital moment, which opposes the spin and is usually as large or larger. The real moments on plutonium, and their order, may be quite different, or they may vanish. With five 5f electrons plutonium's real moment is about 1 μB at most, and with six it is zero, so a larger spin here doesn't mean a larger real moment.", "Francium and plutonium have no stable isotopes, so this crystal is radioactive.", "r²SCAN+rVV10 can choose the wrong magnetic order, or give one to a crystal that really has none."], "caution": "Some of these results are doubtful; see the notes after them.", "structure": {"cell": {"a": 10.828}, "sites": [["Fr", "8c", 0.25, 0.25, 0.25], ["Na", "4a", 0, 0, 0], ["Pu", "4b", 0.5, 0.5, 0.5], ["Cl", "24e", 0.2506, 0, 0]], "relaxed_in": "r²SCAN+rVV10", "before_relaxation": {"source": "a guess, made by putting other elements into another crystal's structure, with its cell estimated from like compounds, by learned potentials and a fit to DFT's volumes", "space_group": "Fm-3m", "cell": {"a": 10.977}, "sites": [["Fr", "8c", 0.25, 0.25, 0.25], ["Na", "4a", 0, 0, 0], ["Pu", "4b", 0.5, 0.5, 0.5], ["Cl", "24e", 0.2516, 0, 0]]}}, "values": {"formation_energy_eV_per_atom": -2.406, "energy_above_hull_meV_per_atom": 0, "band_gap_eV": 1.15, "gap_is_direct": true, "least_direct_gap_eV": 1.15, "density_g_per_cm3": 4.84, "volume_Å3_per_atom": 31.74, "magnetic_order": "antiferromagnetic", "kind_of_order_is_decided_in_this_method": false, "net_moment_μB_per_formula_unit": 0.0, "dimensions_of_bonding": 3, "is_polar": false, "nearest_neighbours_Å": {"Pu–Cl": 2.7, "Na–Cl": 2.71, "Fr–Cl": 3.83}, "neighbours": {"Fr": "12 Cl at 3.83 Å [FrCl₁₂ cuboctahedron]", "Na": "6 Cl at 2.71 Å [NaCl₆ octahedron]", "Pu": "6 Cl at 2.70 Å [PuCl₆ octahedron]", "Cl": "1 Pu at 2.70 Å, 1 Na at 2.71 Å and 4 Fr at 3.83 Å"}, "lowest_mixture_of_other_formulas": [{"formula": "Fr2PuCl5", "space_group": "Pnma", "share_of_atoms": 0.8, "formation_energy_eV_per_atom": -2.43, "structure_is_by_analogy": true}, {"formula": "NaCl", "space_group": "Fm-3m", "share_of_atoms": 0.2, "formation_energy_eV_per_atom": -2.147, "structure_is_from": "the Materials Project"}], "energy_above_that_mixture_meV_per_atom": -32}, "notes_on_the_results": {"notes": ["Through its 6 Cl, Na shares corners with 6 Pu. Through its 6 Cl, Pu shares corners with 6 Na. That count leaves out Fr.", "The formation energy is relative to bcc Fr (a calculated form, as the solid has never been made), bcc Na, distorted δ-Pu (not its usual form, antiferromagnetic in r²SCAN+rVV10, unlike the real metal) and Cl₂ molecules.", "The relaxed crystal is itself among the listed phases, one built by analogy with a form of Cs₂NaUCl₆.", "The magnetic order is undecided, since the states that were compared may fill their orbitals differently.", "In its magnetic order, a distortion strains the crystal by up to 0.2%, which is averaged out in the structure that is given.", "Its gap is called direct or indirect in the zone of the magnetic cell, which is twice as large as the crystal's primitive cell and folds its bands. r²SCAN puts the filled 5f levels of plutonium too high and the empty ones too low, so the real gap may be much wider than r²SCAN's, as it was by 1.5 to 2 eV in our tests of three dioxides. Spin–orbit coupling, which is left out, splits the 5f bands of plutonium, and may change the band gap markedly.", "Its bands and formation energy have no values with spin–orbit coupling, since the further runs for that didn't find the crystal's gap again, even without the coupling. In r²SCAN+rVV10 their gaps are 0.29 eV with it and none without it, on their own k-mesh."]}, "run_times": {"relaxation_and_ground_state": ["r²SCAN+rVV10 single point, 11 runs (10 atoms, spin-polarised): from 32 s (5×5×5 k-mesh, light settings) to 1.9 min (5×5×5 k-mesh) on 4 vCPUs (Intel Xeon), summing to 9.3 min.", "r²SCAN+rVV10 single point, 7 runs (spin-polarised): from 22 s (10 atoms, 7×7×7 k-mesh) to 3.7 min (20 atoms, 150 k-points) on 16 vCPUs (Intel Xeon), summing to 8.7 min.", "r²SCAN+rVV10 relaxation, 8 runs (spin-polarised): from 59 s (10 atoms, 5×5×5 k-mesh, 4 steps) to 12 min (20 atoms, 64 k-points, 4 steps) on 16 vCPUs (Intel Xeon), summing to 38 min.", "r²SCAN+rVV10 relaxation (10 atoms, 3×3×3 k-mesh, spin-polarised, 6 steps): 2.7 min on 4 vCPUs (Intel Xeon).", "r²SCAN+rVV10 relaxation, with its SCF unconverged (20 atoms, 64 k-points, spin-polarised): 2.5 min on 16 vCPUs (Intel Xeon).", "r²SCAN+rVV10 single point with band energies, 3 runs (20 atoms, spin-polarised): from 30 s (18 k-points, bands at 9 k-points) to 57 s (64 k-points, bands at 13 k-points) on 16 vCPUs (Intel Xeon), summing to 2.4 min.", "r²SCAN+rVV10+SOC single point with band energies, 2 runs (20 atoms, 18 k-points): 7.3 min (bands at 9 k-points) and 18 min (with a search for the band edges over many further k-points) on 16 vCPUs (Intel Xeon).", "Together these used 21 vCPU-hours."]}}